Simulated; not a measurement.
{"step": "AlI3* → AlI2* + I*", "covered_by": "iPr-amd*, 2 in the cell, or 1.1 a nm²", "abbreviations": {"iPr-amd": "N,N'-diisopropylacetamidinate, C8H17N2"}, "face": "θ-CuAl₂(001)", "about": "Part of a network of reactions for the thermal atomic layer deposition of CuAl2 on itself. The slab was cut from the crystal at rev-vdW-DF2's lattice (a = 6.044, c = 4.870 Å), and is 7.1 Å thick, with its lowest 55% of atoms held and Al outermost. In rev-vdW-DF2 it had the lowest surface energy of 29 endings of 9 low-index faces that aren't polar, each in its smallest cell, at chemical potentials midway between those of the film's equilibria with its two neighbouring solids. In rev-vdW-DF2's tests of this slab with Cl, CO and an adatom, a finer k-mesh than the energies' moved an energy of adsorption by up to 0.07 eV (5.8%), a wider cell (where the site was the same) by 0.02 eV (1.8%), and more held layers by 0.10 eV (8.0%), where the percentages are of those energies' mean size. The film is taken to be this form of the crystal, though it may grow in another, or be amorphous.", "method": "Plane-wave PAW DFT in our DFT code. rev-vdW-DF2 made the structures and vibrations, from starts that learned potentials proposed, and r²SCAN+rVV10, optB88-vdW and RPBE are single points on those structures. optB88-vdW is close kin to rev-vdW-DF2, so their agreement shows little. RPBE has no dispersion, so it binds large fragments too weakly, to the slab and to each other. A star marks what is adsorbed. Energies are electronic, with no zero-point energy unless they say so. PET-MAD ran with D3 dispersion. The slab is Al80Cu30, with its lowest 60 atoms held, in a cell of 1.83 nm² by 25 Å, with a dipole correction. Its k-mesh is 2×2 shifted for structures and 3×3 for energies, which are extrapolated from a Gaussian smearing of 0.2 eV. Each energy had a search for lower electronic states. rev-vdW-DF2's also tested for a magnet, and the other methods have spin only where it found one. In a bond or a structure the slab's atoms are marked (s) and the layer's (l), and z is from the slab's highest atom under the layer alone. Atoms count as bonded within 1.22 times the sum of their covalent radii plus 0.1 Å, and hollows of different stacking aren't told apart. Wavenumbers are with the slab held still, so by the reduced mass the stretch of a bond to one of its atoms is too low, by up to about half where that atom is much the lighter. The layer is held still too, so the stretch of a heavy atom's bond to one of its light atoms can be several times too low. The layer's copies are spectators, and whatever the equation names is added to them. Every structure has that same count, which stay whole on the slab but are arranged anew, and its energy is taken against the layer alone, as its own search arranged it, which needn't be the lowest way. What is added can squeeze the spectators into the rest of a small cell, which can cost more than on a wide face at this coverage. Only a metal atom that is added, bare or in a complex, may bond to spectators, and not if one of its ligands is their like. Any other bond to one counts as another species, and so as another step. Whether such a layer would form, or last at a process's temperature, isn't tested here. Each reactant and product is at its lowest found, in a cell of its own with the whole layer. But AlI3* was sought by landing the free molecule, so a lower form may lie behind a barrier. A path may pass through such a form, and the values still count from the given one.", "the_layer_alone_in_rev-vdW-DF2": {"copies_by_their_bonds": {"N to 1 Al (×2)": 2}}, "search": "The learned potential PET-MAD began 18 scans and 40 guesses with the bonds half made, tried tops in 64 further arrangements of the spectators, and refined the lowest. DFT tried 3 of its lowest paths, and a lower one may exist. Moves between sites, of the spectators too, are taken to be faster than the step.", "known_errors": ["Against 15 barriers of small molecules on Ru, Rh, Ir and NiAl, derived from measurements (three are those of functionals that match molecular beams, one of them RPBE), the mean absolute error was 0.41 eV (46% of the mean size) in rev-vdW-DF2, 0.50 (55%) in r²SCAN+rVV10, 0.35 (39%) in optB88-vdW and 0.16 (18%) in RPBE. On average rev-vdW-DF2 put the 7 from the gas 0.56 eV (77%) too low, the 5 splittings on the surface 0.29 eV (31%) too low and the 3 recombinations 0.28 eV (22%) too high. In rev-vdW-DF2, 29 differences between them of over 0.2 eV (0.87 on average) were 58% off, and 86% had the right sign. So rev-vdW-DF2 missed our pass mark (0.2 eV and 25%, with differences under 50% off and 85% right in sign). RPBE met it. Trends between faces are barely tested. No measured case had a halogen, a precursor or a large ligand, or was on Mo or a silicide.", "In all 26 whole reactions that were checked against tabulated enthalpies (of metal halides, carbonyls and RuO₄), all four methods put the way from the gaseous precursor to the film too far uphill, by a mean 1.6 to 1.9 eV a molecule (47% to 57% of the mean size). Their spread doesn't show this error, and how it's shared among the steps is unknown.", "That check is of clean faces. Among spectators only two values were checked, water's binding among O on Ru and CO's barrier to burning among O on Rh (with 0.44 of a layer, against the measured 0.5), and the mean absolute error was 0.18 eV (20% of the mean size) in rev-vdW-DF2, 0.33 (37%) in r²SCAN+rVV10, 0.18 (21%) in optB88-vdW and 0.27 (30%) in RPBE. These are too few for a pass.", "A lower arrangement may exist. A fragment that is no step's reactant has seldom had such a start.", "Of 161 random states and tops on covered faces, a search twice as long from another seed found one lower by over 0.1 eV for 29 (18%), by 1.12 eV at most, and only a higher one for 25. It found one for 1 of the 2 that had none.", "In 14 random cases with no spin in the narrower cells, VASP's r²SCAN+rVV10 gave the saddles' heights over their two ends within 0.008 eV of this program's on average (1.0% of their mean size), and 0.04 eV at worst."], "outcome": "The top is a saddle that was converged on DFT's forces, with a negative curvature along its mode. DFT relaxations from its two sides gave the structures before and after it. Those could stop at 0.05 eV/Å, so either may be a shelf and no true minimum.", "top_above_the_reactants_eV": {"covered": {"rev-vdW-DF2": 0.24, "r²SCAN+rVV10": 0.22, "optB88-vdW": 0.25, "RPBE": 0.26, "range": "0.04 eV, 16% of their mean size (0.03 eV without RPBE)"}}, "top_above_the_free_molecule_eV": {"covered": {"rev-vdW-DF2": -2.17, "r²SCAN+rVV10": -2.1, "optB88-vdW": -2.36, "RPBE": -0.67, "range": "1.69 eV, 93% of their mean size (0.26 eV without RPBE)", "signs": "agree"}, "clean": {"rev-vdW-DF2": -2.08, "r²SCAN+rVV10": -1.95, "optB88-vdW": -2.14, "RPBE": -1.04}}, "rise_of_the_top_from_the_clean_face_eV": {"rev-vdW-DF2": -0.09, "r²SCAN+rVV10": -0.15, "optB88-vdW": -0.21, "RPBE": 0.37, "range": "0.58 eV, 283% of their mean size (0.12 eV without RPBE)", "signs": "differ, but only by RPBE's"}, "entrance": "PET-MAD pressed the molecule through the layer onto the slab and lifted it off in several ways, and DFT relaxed only the highest point of the lowest one or two, with the height of its centre held and springs that keep its bonds from stretching far, which can raise it. A point whose layer then moved by over 0.8 Å is passed over, so the easiest way in may be lower. It lay 4.3 Å from the slab, and at -0.48 eV against the free molecule in rev-vdW-DF2. So no clear barrier over the gas was seen, but the potential may hide one further in. The layer moved by up to 0.4 Å in that relaxation, so a point further in may lie higher.", "rates": {"about": "By transition-state theory, at kT/h over the highest in free energy of the top and the two sides, with no tunnelling, diffusion or count of equivalent paths. Where two fragments meet, a constant is per site, and is to be multiplied by both coverages. The adsorbate's atoms vibrate harmonically on a rigid slab, with imaginary modes and those under 50 cm⁻¹ raised to that, which understates the entropy of what is loosely bound. They leave out the layer's own vibrations and the entropy of its arrangements. The products apart have no energy here, so no rise to them is counted.", "°C": [200, 300, 400], "forward": {"rev-vdW-DF2_zero_point_change_to_the_top_eV": -0.01, "rev-vdW-DF2_prefactor_over_the_top_at_300_°C_per_s": "4.4e+12", "log10_rate_constant_per_s": {"rev-vdW-DF2": [10.2, 10.6, 10.9], "r²SCAN+rVV10": [10.4, 10.8, 11.1], "optB88-vdW": [10.1, 10.6, 10.9], "RPBE": [10.0, 10.5, 10.8], "range": [0.4, 0.3, 0.3], "range_without_RPBE": [0.3, 0.2, 0.2]}}, "from_the_gas": {"about": "Of an ideal gas that is trapped at every collision, and then either leaves or takes this step, on 15 sites a nm². It assumes a free way to where the path begins, which may be a ready hole in the layer, so the real chance may be orders of magnitude lower.", "collisions_per_site_and_s_at_10_Pa": [4000.0, 3600.0, 3400.0], "log10_chance_per_collision_if_the_way_in_is_free": {"rev-vdW-DF2": [0.0, 0.0, 0.0], "r²SCAN+rVV10": [0.0, 0.0, 0.0], "optB88-vdW": [0.0, 0.0, 0.0], "RPBE": [0.0, 0.0, -0.2], "range": [0.0, 0.0, 0.2], "range_without_RPBE": [0.0, 0.0, 0.0]}}}, "in_rev-vdW-DF2": {"apart": {"AlI3*": "Al to 1 Al; I to 1 Al (×2)"}, "along_the_path": {"before": {"eV_against_the_top_on_the_structures_mesh": -0.03, "parting_Al1–I2_Å": 2.77, "bonded": "Al to 1 Al; I to 1 Al (×2)"}, "top": {"eV_against_the_top_on_the_structures_mesh": 0.0, "parting_Al1–I2_Å": 3.18, "bonded": "Al to 3 Al; I to 1 Al (×2)"}, "after": {"eV_against_the_top_on_the_structures_mesh": -0.04, "parting_Al1–I2_Å": 3.88, "bonded": "Al to 3 Al; I to 1 Al (×2)"}}, "at_the_top": {"bonds_to_the_slab_Å": {"Al1–Al(s)": [2.55, 3.09, 3.14], "I2–Al(s)": [2.78], "I4–Al(s)": [2.92]}, "own_bonds_Å": {"Al1–I2": 3.18, "Al1–I3": 2.58, "Al1–I4": 2.7}, "bader_charge_e": -1.31, "bader_charges_e": {"Al1": 0.81, "I2": -0.68, "I3": -0.72, "I4": -0.73}, "work_function_eV": {"the_layer_alone": 2.96, "with_it": 3.62}, "wavenumbers_cm-1": "41i 22 27 32 45 51 57 63 89 103 262 327", "to_the_nearest_spectators_Å": ["I2–H(l) 3.13", "I3–C(l) 3.99"], "structure_Å": "Al1 0.00 0.00 1.94; I2 -2.61 -1.66 2.65; I3 1.87 -0.46 3.66; I4 -1.22 2.30 2.67; Al(s) -0.86 2.11 -0.22; Al(s) 1.67 1.19 -0.37; Al(s) -0.34 -1.20 -0.28; Al(s) -3.40 -1.57 -0.01; H(l) -5.66 -0.99 2.52; C(l) 2.03 -4.42 3.18"}}, "notes": ["Some of the clean face's values are from a cell of another width.", "The clean face's top is no saddle."], "notes_on_the_results": {"doubts": ["AlI3*, with the layer, moves an atom of the slab by about 0.77 Å, so it doesn't simply lie on the face as that was cut.", "The top, with the layer, moves an atom of the slab by about 0.9 Å, so it doesn't simply lie on the face as that was cut."]}, "run_times": ["a search for a fragment's layers with the learned potential PET-MAD (245 atoms): 4,345 s on 16 vCPUs (AMD EPYC).", "anneals by molecular dynamics, and relaxations with a learned potential, and not DFT (164 atoms): 120 s on one shared H100.", "relaxations with a learned potential, and not DFT (164 atoms): 2 s on one shared H100.", "rev-vdW-DF2 relaxation of a slab in our DFT code, 5 runs (164 atoms): 231 to 721 s each on 16 vCPUs (AMD EPYC, Intel Xeon).", "rev-vdW-DF2 single point on a slab in our DFT code, with a search for lower electronic states, 4 runs (164 to 168 atoms): 42 to 429 s each on 16 vCPUs (AMD EPYC, Intel Xeon).", "a search for a fragment's poses with the learned potential PET-MAD (114 atoms): 741 s on 16 vCPUs (AMD EPYC).", "a search for a step's saddles with the learned potential PET-MAD, 2 runs (114 to 168 atoms): 907 to 1,672 s each on 16 vCPUs (Intel Xeon).", "a search for a fragment's poses among spectators with the learned potential PET-MAD (168 atoms): 2,158 s on 16 vCPUs (AMD EPYC).", "rev-vdW-DF2 search for a saddle and its ends in our DFT code, with the learned potential PET-MAD choosing the steps (168 atoms): 2,163 s on 16 vCPUs (Intel Xeon).", "r²SCAN+rVV10 single point on a slab in our DFT code, with a search for lower electronic states, 2 runs (164 to 168 atoms): 217 to 453 s each on 16 vCPUs (AMD EPYC, Intel Xeon).", "optB88-vdW single point on a slab in our DFT code, with a search for lower electronic states, 2 runs (164 to 168 atoms): 91 to 101 s each on 16 vCPUs (AMD EPYC, Intel Xeon).", "RPBE single point on a slab in our DFT code, with a search for lower electronic states, 2 runs (164 to 168 atoms): 65 to 72 s each on 16 vCPUs (AMD EPYC).", "rev-vdW-DF2 force constants of an adsorbate by finite differences in our DFT code (168 atoms): 1,654 s on 16 vCPUs (Intel Xeon)."]}